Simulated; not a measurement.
{"formula": "SrCa2", "space_group": "Cmcm", "property": "orbital make-up of the electronic states", "method": {"name": "r²SCAN, with Löwdin's projections of the states", "program": "our DFT code", "known_error": "In our tests on 61 crystals, our DFT code and VASP agreed within 0.05 eV on a centre and 1 point on a share nine times in ten, but another choice of orbitals often changes a share by 10 to 60% of itself, and typically moves a centre by 0.1 eV, or by 0.3 for an early metal's d and 0.7 for a metal's p."}, "notes": ["Our DFT code projects the states on free atoms' orbitals, made orthogonal by Löwdin's method, and our own script averages over energy, so counts and shares are approximate."], "caution": "The crystal's structure or ground state is in some doubt; see the notes after the results.", "values": {"shares_at_the_fermi_level_percent": null}, "structure": {"cell": {"a": 4.064, "b": 21.08, "c": 6.629}, "sites": [["Sr", "4c", 0, 0.1103, 0.25], ["Ca", "4c", 0, 0.4435, 0.25], ["Ca", "4c", 0, 0.779, 0.25]], "relaxed_in": "r²SCAN", "starting_structure": "a calculated one from the Alexandria database"}, "ground_state": {"method": "r²SCAN", "program": "our DFT code", "energy_above_hull_meV_per_atom": 0, "magnetic_order": "none", "kind_of_order_is_decided_in_this_method": false}, "notes_on_the_results": {"notes": ["This analysis names no shell of its elements.", "A run for this analysis departs from the ground state's: the energy differs by over 25 meV per atom. So one of the two isn't converged, or they are in different states. For that reason its figures, which follow, don't count as the crystal's values. States at the Fermi level, per eV and per atom of each element: Sr 4d 0.557 and Ca 3d 0.291. So the states there are 36% Sr 4d, 38% Ca 3d and 26% in other orbitals. The d shells of Sr and Ca are wide enough to take in part of their neighbours' states, so their shares can be too high. All the states, of both spins, per eV and atom: 0.516 at the Fermi level. Below it they average 0.878 over 0.3 eV and 0.787 over 1.5 eV, and above it 1.677 and 1.491. Averaged over about 0.1 eV, the curve that gives those means has 1.205 at its own Fermi level, so the figures at the Fermi level depend much on how the states are smeared and sampled. Within 1.5 eV of the Fermi level, and averaged over about 0.1 eV, that density is highest (2.38) at +0.40 eV, and stays above half of that from −0.03 to +0.72 eV. It is lowest (0.55) at the lower end of that range.", "The remaining notes are on the crystal's structure and ground state.", "No moments are counted, by the atomic spheres and the net moment, but the run that gives the ground state's energy is spin-polarised, which the real crystal may not be. Its spin density's absolute value adds up to 0.57 μB per atom. Other results here may be for a state without spin. A rougher run with a net moment of 1 μB held in the primitive cell lay 18.3 meV per atom lower, so a state with moments probably lies lower."]}, "run_times": {"this_property": ["Our DFT code, r²SCAN single point with density of states, 4 runs (6 atoms, 2,890-point k-mesh for the density of states, spin-polarised): from 52 s (486 k-points) to 5.6 min (1,568 k-points) on 16 vCPUs, summing to 11 min."]}}